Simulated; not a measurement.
{"formula": "MgPd5As", "space_group": "P4/mmm", "property": "optical response and colour of a metal", "method": {"name": "r²SCAN", "program": "dft", "known_error": "In our tests on 21 metals, its reflectance near 633 nm missed the measured one by 4 percentage points in the median, but by 19 to 28 in copper, TiN and AuAl₂, and in an earlier test by 38 in VN."}, "notes": ["The spectrum is that of independent particles, without local fields or spin–orbit coupling. The free electrons' damping isn't calculated, but taken as 0.1 eV. The transitions between bands are smeared by 0.1 eV, and their lifetimes, which would smooth peaks and dips, are left out.", "A reflectance is a flat surface's at normal incidence, and the colour is that of its mirror reflection in daylight. They and ε are means over polarisations. The film is free-standing and has that mean ε, and the sunlight is AM1.5G. The sphere is far smaller than the wavelength, and a value for a range is a mean over photon energy.", "The lowest plasmon is taken as the first energy at which ε₁ rises through zero with an ε₂ under 2, or under 5 if that zero is sharp."], "values": {"unscreened_plasma_energy_of_free_electrons_eV": 4.52, "least_unscreened_plasma_energy_over_polarisations_eV": 4.26, "polarisation_of_plasmon_and_onset": "along c", "lowest_plasmon_eV": null, "interband_onset_eV": null, "reflectance_percent": {"450 nm": 57, "550 nm": 60, "633 nm": 63, "650 nm": 63}, "permittivity_at_633_nm": {"ε1": -7.5, "ε2": 24}, "interband_ε2": {"0.5 eV": 38, "0.75 eV": 30, "1 eV": 26, "1.25 eV": 39, "1.5 eV": 35, "2 eV": 23, "3 eV": 11, "5 eV": 4.5}, "plasmonic_quality_−ε1/ε2_at_633_nm": 0.31, "colour_CIELAB": {"L*": 82, "a*": 2, "b*": 3, "C*": 4}, "sunlight_absorbed_by_an_opaque_piece_percent": 39, "daylight_through_a_10_nm_film_percent": 22, "width_of_hyperbolic_range_eV": 0.0, "absorption_of_a_small_sphere_in_water_um2_per_um3": {"400 to 700 nm": 16, "700 to 1350 nm": 4.0}, "mean_interband_ε2_from_800_to_2500_nm": 33}, "structure": {"cell": {"a": 3.972, "c": 6.982}, "sites": [["Mg", "1a", 0, 0, 0], ["Pd", "1c", 0.5, 0.5, 0], ["Pd", "4i", 0, 0.5, 0.285], ["As", "1d", 0.5, 0.5, 0.5]], "relaxed_in": "r²SCAN", "starting_structure": "a calculated one from the Alexandria database"}, "ground_state": {"method": "r²SCAN", "program": "dft", "energy_above_hull_meV_per_atom": 0, "magnetic_order": "none"}, "notes_on_the_results": {"notes": ["The free electrons' plasma energy is 4.52 eV (4.3 across c and 5.0 along c). The plasmon is given for light polarised along c, where the crystal conducts best. That polarisation's ε₁ first rises through zero at 0.85 eV, but with an ε₂ of 27 that is too damped to count as a plasmon. That polarisation has no plasmon up to 24 eV.", "Up to 8 eV, the mean ε₂ of the transitions between bands has local peaks of 36 at 0.6 eV and 38 at 1.3 eV. For light polarised along c, the ε₂ of the transitions between bands is already over 1 at 0.3 eV, the lowest energy that is looked at, so no onset is given.", "At 633 nm, depending on the polarisation, it reflects 65% across c and 60% along c, a contrast of 5 points.", "Between 0.5 and 5 eV, a small sphere of it in water absorbs with its most prominent peak at 4.72 eV, where its cross-section for each volume is 92 μm² per μm³ and ε is −1.7 + 4.2i for the polarisation that absorbs most. The sphere's plasmon needs ε₁ near −3.5 and a small ε₂.", "From 6.89 eV to 8 eV, the highest that is looked at, ε₁ is negative for one polarisation and positive for another, and that is the widest of several such stretches. But to count as hyperbolic it has to be larger in size than ε₂ in both, and no such range is 0.05 eV wide. Within that stretch it comes nearest at 7.68 eV, where ε is 0.35 + 3.2i across c and −0.39 + 3.3i along c."]}, "run_times": {"this_property": ["r²SCAN single point with independent-particle optics (7 atoms, 512 k-points, 118 bands, k·p interpolation between the k-points): 85 s on 4 vCPUs (AMD EPYC)."]}}